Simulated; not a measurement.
{"formula": "EuCdP2O7", "space_group": "P-1", "property": "Mössbauer parameters", "of": {"nucleus": "151Eu"}, "method": {"name": "r²SCAN", "program": "dft", "known_error": "In our tests its isomer shifts missed 26 measured ones by 1.3 mm/s on average, of a range of 14."}, "notes": ["The parameters are for atoms at rest. Velocities are for the γ ray of 21.54 keV. The coupling is eQVzz, for the ground level's tabulated quadrupole moment Q of +903 mb (Stone, IAEA, INDC(NDS)-0833, 2021).", "The isomer shift is against EuF₃, from the density at the nucleus by a straight line that is fitted to the measured shifts of 26 sites. It spreads the shifts of Eu(II) about half as widely again as they are measured. For Eu(III) it has held only in oxides and a fluoride. Beside Cl and Br, r²SCAN left that ion partly divalent, and its shift 4 mm/s too low. We haven't compared this nucleus's calculated couplings with measured ones.", "Spin–orbit coupling is left out, which can move the gradients at and beside Eu. In our tests it moved some heavy elements' by next to nothing, and Bi's in Bi₂Se₃ by over half.", "The gradients are those of the magnetic state, whose order, uneven filling of the orbitals or slight distortion can give a site a gradient or an asymmetry that the structure's symmetry forbids.", "In a metal, Eu that is really trivalent or of intermediate valence can come out too nearly divalent, with a shift that is several mm/s too low.", "The line was fitted to shifts from −13.6 to +0.8 mm/s, so one outside that range may be further off.", "The remaining notes are on the crystal's structure and ground state.", "r²SCAN can make the volume of a compound of divalent Eu 5% too small.", "r²SCAN can choose the wrong magnetic order in a metal."], "caution": "The crystal's structure or ground state is in some doubt; see the notes after the results.", "structure": {"cell": {"a": 6.816, "b": 6.714, "c": 6.806, "alpha": 66.01, "beta": 83.91, "gamma": 88.78}, "sites": [["Eu", "2i", 0.1284, 0.2947, 0.2366], ["Cd", "2i", 0.3507, 0.7278, 0.3978], ["P", "2i", 0.1407, 0.2275, 0.7341], ["P", "2i", 0.362, 0.8208, 0.8668], ["O", "2i", 0.0191, 0.8475, 0.365], ["O", "2i", 0.0636, 0.3517, 0.8652], ["O", "2i", 0.2394, 0.0175, 0.9007], ["O", "2i", 0.2508, 0.7582, 0.7181], ["O", "2i", 0.3054, 0.351, 0.5514], ["O", "2i", 0.3627, 0.6468, 0.0952], ["O", "2i", 0.4328, 0.0844, 0.2373]], "relaxed_in": "r²SCAN", "starting_structure": "a guess, made by putting other elements into another crystal's structure, and relaxing or resizing it with learned potentials"}, "values": {"sites": {"Eu": {"isomer_shift_mm_per_s": -13.8, "quadrupole_coupling_mm_per_s": -11.69, "Vzz_1e21_V_per_m2": -9.3, "asymmetry": 0.8, "Vzz_axis": "at 20° to its shortest bond (to O)"}}}, "ground_state": {"method": "r²SCAN", "program": "dft", "energy_above_hull_meV_per_atom": 1, "magnetic_order": "ferromagnetic", "kind_of_order_is_decided_in_this_method": false}, "notes_on_the_results": {"notes": ["No hyperfine field is given, since in our tests at Eu and Gd its contact part was 3 to 8 times the whole measured field.", "The remaining notes are on the crystal's structure and ground state.", "Going by its formulas, the lowest mixture of competing phases holds more trivalent Eu than the crystal does. r²SCAN binds that ion too weakly, and so puts the crystal too low against that mixture.", "The magnetic order is undecided, since the lowest states are too close to rank with confidence.", "r²SCAN puts europium's filled 4f states too high, which often closes a gap, and then makes its magnetic order unreliable. In that functional the crystal's electrons nearly fill whole bands, so the real one may well be a semiconductor."]}, "run_times": {"this_property": ["r²SCAN single point with electric field gradients, 2 runs (22 atoms, spin-polarised): 68 s (336 k-points) and 8.1 min (720 k-points) on 16 vCPUs."]}}